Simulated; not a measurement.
{"formula": "C16H14Cl2N2", "space_group": "P-1", "property": "refractive index and optical absorption", "method": {"name": "r²SCAN+rVV10 by independent particles, moved to HSE06's gap, without excitons, local fields, phonons or spin–orbit coupling", "program": "dft", "known_error": "In our tests on three crystals of molecules or rare-gas atoms the refractive index was 6 to 9% too high, partly because their relaxed cells are denser than the measured ones."}, "notes": ["The onsets rest on HSE06's gap, which is too narrow in such crystals, and leave out excitons, which lower a real edge and so take back much of that error, or reverse it. In our two tests, that gap lay 0.3 and 0.4 eV above the measured edge of absorption.", "Coordinates of k are in the reciprocal axes of the conventional cell.", "The remaining notes are on the crystal's structure and ground state.", "In a crystal of molecules, the gap in r²SCAN+rVV10 was typically 35 to 45% narrower than by G₀W₀ in our tests."], "structure": {"cell": {"a": 6.846, "b": 9.954, "c": 10.116, "alpha": 86.89, "beta": 85.58, "gamma": 75.7}, "sites": [["C", "2i", 0.0215, 0.3005, 0.2922], ["C", "2i", 0.0258, 0.5304, 0.1932], ["C", "2i", 0.1041, 0.566, 0.3206], ["C", "2i", 0.1719, 0.2685, 0.3991], ["C", "2i", 0.1742, 0.1514, 0.4818], ["C", "2i", 0.2644, 0.322, 0.1109], ["C", "2i", 0.2718, 0.2182, 0.0222], ["C", "2i", 0.3048, 0.3515, 0.4195], ["C", "2i", 0.3074, 0.1165, 0.5815], ["C", "2i", 0.378, 0.7013, 0.9388], ["C", "2i", 0.3771, 0.8021, 0.0286], ["C", "2i", 0.4492, 0.1559, 0.9515], ["C", "2i", 0.4423, 0.3619, 0.1323], ["C", "2i", 0.4426, 0.3114, 0.5177], ["C", "2i", 0.4459, 0.1942, 0.599], ["C", "2i", 0.45, 0.4677, 0.2332], ["H", "2i", -0.001, 0.7983, 0.7395], ["H", "2i", 0.0009, 0.5534, 0.4053], ["H", "2i", 0.0709, 0.0874, 0.4668], ["H", "2i", 0.0918, 0.5767, 0.106], ["H", "2i", 0.1261, 0.6433, 0.6645], ["H", "2i", 0.1381, 0.427, 0.8066], ["H", "2i", 0.1108, 0.6749, 0.3164], ["H", "2i", 0.1339, 0.1879, 0.0071], ["H", "2i", 0.2389, 0.6725, 0.9218], ["H", "2i", 0.3981, 0.5586, 0.7308], ["H", "2i", 0.4299, 0.5713, 0.1855], ["H", "2i", 0.4522, 0.0761, 0.8825], ["H", "2i", 0.4466, 0.8358, 0.3252], ["H", "2i", 0.4549, 0.6238, 0.467], ["N", "2i", 0.0727, 0.3811, 0.1759], ["N", "2i", 0.3028, 0.4781, 0.3463], ["Cl", "2i", 0.1546, 0.8798, 0.1198], ["Cl", "2i", 0.302, 0.9721, 0.686]], "relaxed_in": "r²SCAN+rVV10", "starting_structure": "a measured one from the Crystallography Open Database"}, "values": {"refractive_index_at_long_wavelengths": 1.79, "electronic_permittivity": 3.21, "refractive_index_at_589_nm": 1.83, "refractive_index_at_589_nm_by_polarisation": {"nearly perpendicular to the ab plane": 1.8, "at 42° from b": 1.82, "at 27° from a": 1.89}, "birefringence_at_long_wavelengths": 0.08, "birefringence_at_589_nm": 0.088, "abbe_number": 25, "onset_of_direct_absorption_at_1_per_μm_eV": 4.16, "onset_above_band_gap_eV": 0.06, "onset_of_direct_absorption_at_10_per_μm_eV": 4.46, "direct_absorption_at_589_nm_per_μm": 0, "efficiency_of_an_ideal_solar_cell_0.5_μm_thick_by_direct_absorption_percent": 0.0}, "ground_state": {"method": "r²SCAN+rVV10", "program": "dft", "energy_above_hull_meV_per_atom": 283, "magnetic_order": "none"}, "notes_on_the_results": {"notes": ["Every transition is moved up by 0.96 eV, which makes the least direct gap 4.14 eV, as in HSE06. The band gap in HSE06 is 4.10 eV, and without phonons nothing is absorbed between the two.", "The transition across r²SCAN+rVV10's least direct gap, at a point near k = (0.25, −0.1, 0.05), is weak: its Kane energy 2|p|²/m is 0.04 eV, as a mean over polarisations. The first transition at that point whose mean Kane energy is 1 eV or more lies 1.27 eV higher.", "Some polarisation reaches 1 per μm at 4.14 eV, and at 4.40 eV all of them do, a spread of 0.26 eV. The first polarisation lies nearly perpendicular to the ac plane and the last nearly perpendicular to the ab plane, 83° apart.", "Up to 11 eV, the mean ε₂, smoothed by 0.1 eV, has peaks of 1.6 at 4.8 eV, 5.0 at 6.0 eV, 0.83 at 7.5 eV and 0.95 at 8.6 eV."]}, "run_times": {"this_property": ["HSE06 single point with band energies (68 atoms, 12 k-points, bands at 8 k-points): 33 s on 32 vCPUs (Intel Xeon).", "r²SCAN+rVV10 single point with independent-particle optics (68 atoms, 32 k-points, 264 bands, k·p interpolation between the k-points): 1.8 min on 16 vCPUs (Intel Xeon).", "r²SCAN+rVV10 single point with independent-particle optics (68 atoms, 32 k-points, 1 k-point for the optics, 95 empty bands): 38 s on 16 vCPUs (Intel Xeon).", "Together these used 57 vCPU-minutes."]}}